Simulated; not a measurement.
{"formula": "MgTe", "space_group": "F-43m", "property": "barrier to an ion's migration", "of": {"ion": "Mg", "charge": 2, "mechanism": "interstitial", "path": "the easiest"}, "method": {"name": "HSE06 in a supercell, on paths from nudged elastic bands in the learned potential PET-MAD", "program": "The DFT code, with UPET 0.3.1 and ASE 3.30 for the paths", "known_error": "In our tests on 21 barriers of charged defects in insulators, nearly all of them vacancies, HSE06 missed the measured one by 0.16 eV on average and was too low in 17, where r²SCAN missed by 0.13 eV."}, "notes": ["The barrier is the least energy, above the lowest form of one isolated interstitial, at which the hops that were found join into an endless path. The energy to make the interstitial, its binding to other defects, and zero-point motion are left out.", "The potential's own figures, the hops' lengths and the size corrections come from structures that the learned potential PET-MAD relaxed and DFT didn't. The potential was trained on r²SCAN, and has no notion of charge.", "Each energy has its own size correction, for the strain between the defect and its periodic copies, which the potential finds in a cell of 324 atoms.", "HSE06 samples the supercell's whole zone with one special k-point.", "The limiting hop is that of DFT's path, and needn't be the one that sets the potential's own barrier.", "The search follows a limited number of forms and hops, and can miss a lower path.", "Fixed settings of the search for hops, unless a run says otherwise: BFGS relaxes the defect's forms to 0.015 eV/Å or for 150 steps, whichever comes first. Each hop is first relaxed halfway along, in up to 5 of the roomiest ways past the atoms in between. Only hops that may bear on a barrier, and a few more, get a band, by one of those ways. Another way gets one only if its middle lies below that band's top, so a lower way can be missed. A band starts with 5 to 9 images between its ends, and has springs of 1 eV/Å² and the improved tangent. FIRE moves it to 0.3 eV/Å or for 25 steps, and then, with its top image climbing and looser limits for the others, to 0.04 eV/Å or for 80 steps. A band that passes a resting place is split there. A top image that hasn't settled is then moved on its own, by BFGS. A hop is given up if its ends relax to other places, if over 0.12 eV/Å is left on its top image, or if an atom jumps over 2.2 Å between images. In a larger cell BFGS relaxes each form and saddle to 0.01 eV/Å or for 110 steps, with a saddle kept from moving along its band. Any band still running 120 minutes into the search is stopped, and so is any relaxation at 180 minutes.", "Fixed settings of DFT's correction of a hop: it takes up to 10 quasi-Newton steps, which start from the potential's force constants and move no atom over 0.2 Å. They end once the next is predicted to change the energy by under 0.02 eV, or 0.06 after the last that is allowed, and that change is added. A saddle whose first forces reach 0.15 eV/Å (rms) is also tested by a step off it, if any step is left. HSE06 takes its own such steps after the semilocal functional's, from that one's geometry and force constants wherever it has settled the cell.", "The values leave out spin–orbit coupling.", "The remaining notes are on the crystal's structure and ground state.", "The gap in r²SCAN+rVV10 is typically 20 to 30% too narrow, by our tests.", "With spin–orbit coupling a gap in r²SCAN+rVV10 is usually too narrow, so it needn't be nearer the real one than the gap without."], "values": {"barrier_eV": 0.78, "path_crosses_the_crystal": "in all three directions", "hops_calculated_in_DFT": [{"between": "form A and form B", "length_Å": 2.78, "direction": "along ⟨111⟩", "saddle_above_the_lowest_form_eV": 0.78}, {"between": "form B and form B", "atoms_move_by_Å": [2.79, 2.79], "saddle_above_the_lowest_form_eV": 0.85}], "neighbours_of_the_moving_ion": {"at_the_limiting_saddle": "3 Te at 2.70 Å and 3 Mg at 3.03 Å", "nearest_other_atom_there": "Mg at 4.03 Å", "nearest_Te_there_had_they_not_moved": "2.69 Å"}, "size_correction_in_the_barrier_eV": 0.0, "by_the_learned_potential_alone": {"barrier_eV": 0.83, "energies_along_the_limiting_hop_without_size_correction_eV": [0.0, 0.17, 0.6, 0.84, 0.72, 0.49, 0.36], "limiting_hop_bows_by_Å": 0.0}}, "structure": {"cell": {"a": 6.441}, "sites": [["Mg", "4a", 0, 0, 0], ["Te", "4c", 0.25, 0.25, 0.25]], "relaxed_in": "r²SCAN+rVV10", "starting_structure": "a calculated one from the Open Quantum Materials Database"}, "ground_state": {"method": "r²SCAN+rVV10", "program": "dft", "energy_above_hull_meV_per_atom": 0, "magnetic_order": "none"}, "notes_on_the_results": {"notes": ["The supercell has 54 atoms and repeats every 13.7 Å, with the crystal's lattice held. The interstitial is made by adding Mg²⁺, against a uniform background charge, so no polaron goes with it. The lattice is r²SCAN+rVV10's, and HSE06's own could give another barrier. Nothing is added to HSE06 for the dispersion forces that the ground state's method has. The potential has no notion of charge, so its own energies may be those of another charge.", "As the potential relaxes it, without DFT, the interstitial can rest in several forms. Form A is at (0.00, 0.00, 0.50), with 4 Te at 2.77 Å and 6 Mg at 3.39 Å. Form B, which is 0.33 eV higher, is at (0.25, 0.25, 0.75), with 6 Te at 3.11 Å and 4 Mg at 3.07 Å.", "For the interstitial, DFT's energy is that of a structure which the potential relaxed and DFT didn't, since DFT's forces on it were already small.", "For comparison, r²SCAN+rVV10 by the DFT code puts the limiting saddle 0.81 eV above the same form of the interstitial, with the same correction for the cell's size, where HSE06 has 0.78. r²SCAN+rVV10's forces were already small for the interstitial, which it left as the potential had relaxed it.", "On the interstitial as the potential had relaxed it, HSE06 found forces of 0.04 eV/Å (rms), for which the change from relaxing, under 0.02 eV, was only estimated. On the saddle as r²SCAN+rVV10 had relaxed it, HSE06 found forces of 0.01 eV/Å (rms), for which the change from relaxing, under 0.02 eV, was only estimated.", "In the supercell the potential has 0.86 eV for the saddle that limits its own easiest path, and on the same structures, with no atom moved, a second potential, PET-OMat, has 0.48 eV."]}, "run_times": {"this_property": ["HSE06 single point, 4 runs: from 6 s (2 atoms, 4×4×4 k-mesh) to 88 s (55 atoms, 1 k-point, charged cell) on 16 vCPUs (AMD EPYC), summing to 4.2 min.", "r²SCAN+rVV10 single point, 6 runs: from 4 s (2 atoms, 4×4×4 k-mesh) to 38 s (55 atoms, 1 k-point, charged cell) on 4 vCPUs (AMD EPYC), summing to 2.9 min.", "The learned potential PET-MAD, relaxations and nudged elastic bands for an interstitial's hops, then single points of the smaller cell in PET-OMat (55 atoms, at least 2 paths, minima and saddles relaxed again with 325 atoms): 1.9 min on 16 vCPUs (AMD EPYC).", "The learned potential PET-MAD, finite-difference Hessian to precondition DFT's steps, 3 runs (55 atoms): 44 to 48 s each on 4 vCPUs (AMD EPYC), summing to 2.3 min.", "Together these used 2.0 vCPU-hours."]}}